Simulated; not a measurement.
{"formula": "Ti3VRu2", "space_group": "P4/mmm", "property": "optical response and colour of a metal", "method": {"name": "r²SCAN", "program": "dft", "known_error": "In our tests on 21 metals, its reflectance near 633 nm missed the measured one by 4 percentage points in the median, but by 19 to 28 in copper, TiN and AuAl₂, and in an earlier test by 38 in VN."}, "notes": ["The spectrum is that of independent particles, without local fields or spin–orbit coupling. The free electrons' damping isn't calculated, but taken as 0.1 eV. The transitions between bands are smeared by 0.1 eV, and their lifetimes, which would smooth peaks and dips, are left out.", "A reflectance is a flat surface's at normal incidence, and the colour is that of its mirror reflection in daylight. They and ε are means over polarisations. The film is free-standing and has that mean ε, and the sunlight is AM1.5G. The sphere is far smaller than the wavelength, and a value for a range is a mean over photon energy.", "These are the figures of the magnetic order that is given, and can change much with that order. The plasma energy and colour can be far off if the moments are false.", "The lowest plasmon is taken as the first energy at which ε₁ rises through zero with an ε₂ under 2, or under 5 if that zero is sharp. The strongest peak of energy loss can lie far higher. Over 8 eV ε₁ often grazes zero, so the plasmon can be many eV wide, and another zero could have counted. Its energy hasn't been tested against measurement.", "The remaining notes are on the crystal's structure and ground state.", "r²SCAN can give a metal moments that are too large, or that the real one lacks, and can choose the wrong order."], "structure": {"cell": {"a": 3.088, "c": 9.367}, "sites": [["Ti", "1a", 0, 0, 0], ["Ti", "2g", 0, 0, 0.3245], ["V", "1d", 0.5, 0.5, 0.5], ["Ru", "2h", 0.5, 0.5, 0.1641]], "relaxed_in": "r²SCAN", "starting_structure": "a calculated one from the Alexandria database"}, "values": {"unscreened_plasma_energy_of_free_electrons_eV": 3.36, "least_unscreened_plasma_energy_over_polarisations_eV": 3.04, "polarisation_of_plasmon_and_onset": "across c", "lowest_plasmon_eV": 10.16, "interband_onset_eV": null, "reflectance_percent": {"450 nm": 56, "550 nm": 58, "633 nm": 57, "650 nm": 56}, "permittivity_at_633_nm": {"ε1": 17, "ε2": 32}, "interband_ε2": {"0.5 eV": 41, "0.75 eV": 24, "1 eV": 21, "1.25 eV": 25, "1.5 eV": 31, "2 eV": 32, "3 eV": 25, "5 eV": 12}, "colour_CIELAB": {"L*": 81, "a*": -1, "b*": 2, "C*": 2}, "sunlight_absorbed_by_an_opaque_piece_percent": 44, "daylight_through_a_10_nm_film_percent": 13, "width_of_hyperbolic_range_eV": 0.0, "absorption_of_a_small_sphere_in_water_um2_per_um3": {"400 to 700 nm": 8.1, "700 to 1350 nm": 3.1}, "mean_interband_ε2_from_800_to_2500_nm": 26}, "ground_state": {"method": "r²SCAN", "program": "dft", "energy_above_hull_meV_per_atom": 0, "magnetic_order": "antiferromagnetic"}, "notes_on_the_results": {"notes": ["The free electrons' plasma energy is 3.36 eV (3.5 across c and 3.0 along c). The plasmon is given for light polarised across c, where the crystal conducts best. That polarisation's ε₁ first rises through zero at 0.75 eV, but with an ε₂ of 22 that is too damped to count as a plasmon. The lowest zero that is sharp, or has little loss, is the plasmon at 10.16 eV.", "Up to 8 eV, the mean ε₂ of the transitions between bands has a local peak of 34 at 2.1 eV. For light polarised across c, the ε₂ of the transitions between bands is already over 1 at 0.3 eV, the lowest energy that is looked at, so no onset is given. A clear window, in which it stays under 1 just above the plasmon, is looked for only where the plasmon lies under 5 eV.", "The absorption of a small sphere of it in water has no strong, clear peak between 0.5 and 5 eV, but rises to 35 μm² per μm³ by 5 eV. The sphere's plasmon needs ε₁ near −3.5 and a small ε₂.", "From 0.51 eV to 0.75 eV, ε₁ is negative for one polarisation and positive for another, and that is the widest of several such stretches. But to count as hyperbolic it has to be larger in size than ε₂ in both, and no such range is 0.05 eV wide. Within that stretch it comes nearest at 0.66 eV, where ε is −14 + 26i across c and 11 + 38i along c."]}, "run_times": {"this_property": ["r²SCAN single point with independent-particle optics (12 atoms, 486 k-points, 197 bands, k·p interpolation between the k-points, spin-polarised): 1.8 min on 16 vCPUs (AMD EPYC)."]}}